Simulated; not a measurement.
{"formula": "BaPdTe", "space_group": "I4_1md", "property": "point defect", "of": {"defect": "Te vacancy"}, "method": {"name": "r²SCAN+rVV10 supercell at one k-point, searched from several starting structures in PBEsol, corrected for its size, and set against HSE06's band edges", "program": "VASP 6.6.1, with our DFT code for the band edges and the permittivity, and pydefect 0.10.1 for the correction", "known_error": "Seven anion vacancies' levels were 0.6 eV from measured ones on average; formation energies were 0.5 eV off for Schottky and Frenkel pairs, nearly all in halides, and a like calculation of neutral oxygen vacancies was 0.8 eV off."}, "notes": ["Charges from +2 to −2 were calculated, in a supercell of 54 atoms whose images lie 12.8 Å apart. There, at one mean-value k-point, away from Γ, VASP relaxed 15 defect structures with PBEsol, and then, with r²SCAN+rVV10, the best at each charge that the defect held. A relaxation stops, often at its first step in the second functional, once it is predicted to gain under 4 meV more in the first or 8 meV in the second, and that gain is counted. One that runs out of steps may have up to 50 meV left. The size correction (after Kumagai and Oba) uses a static permittivity of 16.5 to 17.1 by axis.", "The remaining notes are on the crystal's structure and ground state.", "Without spin–orbit coupling, a narrow gap in r²SCAN+rVV10 of a compound of Sb, Te, Hg or Tl can be too wide as well as too narrow."], "caution": "Some of these results are doubtful; see the notes after them.", "structure": {"cell": {"a": 4.625, "c": 16.292}, "sites": [["Ba", "4a", 0, 0, 0], ["Pd", "4a", 0, 0, 0.4178], ["Te", "4a", 0, 0, 0.584]], "relaxed_in": "r²SCAN+rVV10", "starting_structure": "a calculated one from the Alexandria database"}, "values": {"host_band_gap_eV": 1.07, "stable_charges": [0], "transition_levels": [], "formation_energy_with_fermi_level_at_valence_band_top_eV": {"+2": 2.52, "+1": 2.27, "0": 1.58}, "formation_energy_with_fermi_level_in_mid_gap_eV": 1.58, "growth_for_these_energies": {"favours_the_defect": "most", "chemical_potentials_from_elements_at_0_K_eV": {"Te": -2.14}, "in_equilibrium_with": ["the phases into which the crystal would decompose, in its place", "elemental Pd", "solid BaTe from the Materials Project", "solid BaPd₅ from the Materials Project"]}, "opposite_growth": {"chemical_potentials_from_elements_at_0_K_eV": {"Te": -1.31}, "in_equilibrium_with": ["the phases into which the crystal would decompose, in its place", "elemental Pd", "solid Pd₅Te (structure by analogy)"], "adds_to_formation_energy_eV": 0.83}}, "ground_state": {"method": "r²SCAN+rVV10", "program": "our DFT code", "energy_above_hull_meV_per_atom": 60, "magnetic_order": "none"}, "notes_on_the_results": {"notes": ["Aligned by the mean electrostatic potential, HSE06's valence-band top lies 0.31 eV below r²SCAN+rVV10's, and its conduction-band bottom 0.18 eV above r²SCAN+rVV10's, whose gap is 0.59 eV with the supercell's settings. These values leave out spin–orbit coupling, which hardly changes the ground state's gap. Unless it is said below, a deep level stays put while those edges move, so its depth changes by that edge's shift.", "The defect is neutral at every Fermi level, with no level in the gap.", "At a charge of 0, one Pd atom nearby moves 1.4 Å towards the site, and then has 2 Pd at 2.71 to 2.73 Å, 2 Ba at 3.16 Å and 1 Te at 3.23 Å, while 2 other Pd atoms move 1.0 Å towards the site.", "These energies put the crystal 60 meV per atom above its competing phases of other formulas, so it is taken as level with them, which narrows the chemical potentials' range or fixes them.", "No growth is in equilibrium with so unstable a crystal. Its own atoms' chemical potentials are on average 0.06 eV higher than those that are used, and one element's may be many times that, which would shift the formation energies, but not the levels.", "At a charge of +2 and +1, where it isn't stable, the last carriers may be the band's own, which only so small a cell holds near the defect. Only the nearest neighbours are listed, so longer bonds may be left out.", "The remaining notes are on the crystal's structure and ground state.", "Another structure of this formula, one from Alexandria in space group P6_3/mmc, lies 11 meV per atom below the crystal."]}, "run_times": {"this_property": ["Our DFT code, r²SCAN single point, 2 runs (6 atoms): 8 s (75 k-points) and 12 s (243 k-points) on 4 vCPUs (AMD EPYC).", "Our DFT code, r²SCAN single point with band energies, 3 runs (6 atoms, 147 k-points): from 10 s (bands at 9 k-points) to 23 s (bands at 87 k-points) on 4 vCPUs, summing to 43 s.", "Our DFT code, HSE06 single point with band energies (6 atoms, 147 k-points, bands at 5 k-points): 2.5 min on 16 vCPUs (AMD EPYC).", "Our DFT code, HSE06 single point (6 atoms, 147 k-points): 64 s on 16 vCPUs (Intel Xeon).", "Our DFT code, r²SCAN DFPT Γ-point phonons, permittivity and Born charges with their ground state (6 atoms, 243 k-points, further k-points of its own for the field's response): 82 s on 16 vCPUs (AMD EPYC).", "pydefect, finite-size charge corrections, 14 runs: 2 to 3 s each on 4 vCPUs (AMD EPYC), summing to 37 s.", "Its runs, timed or not, include those on the perfect crystal, and any on an element, but not those behind its hull of competing phases."]}}